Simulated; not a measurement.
{"formula": "AgSeF6", "space_group": "Fm-3m", "property": "relaxed structure and formation energy", "method": {"name": "r²SCAN", "program": "dft", "known_error": "On oxides and halides in our tests, it missed measured formation enthalpies by 0.07 eV per atom and volumes by 1% on average. Its competing phases and elements may have used any of our builds. Put on one zero, their energies agreed within 0.13 meV per atom in nine of ten, but about one magnetic run in fifty ended in another state."}, "notes": ["A learned potential took the relaxation's first steps, and DFT finished it. No distortion of lower symmetry was looked for, except any that an order of spins or orbitals brings, so the crystal may be unstable against one.", "The hull is built from a list of measured and predicted phases of these elements, in the same method. Most of those were relaxed by a learned potential and then loosely by DFT, which in a few left the potential's cell as it was.", "In our tests the cohesive energies of 22 transition metals missed by 0.4 eV per atom on average, and a compound carries its elements' errors in proportion.", "The states at the Fermi level are averaged over about 0.1 eV.", "The formation energy is relative to fcc Ag, trigonal Se and F₂ molecules."], "caution": "Some of these results are doubtful; see the notes after them.", "values": {"formation_energy_eV_per_atom": -1.552, "energy_above_hull_meV_per_atom": 74, "cohesive_energy_eV_per_atom": 2.89, "band_gap_eV": 0.0, "states_at_fermi_level_per_eV_per_atom": 0.16, "unenhanced_sommerfeld_coefficient_mJ_per_K2_per_mol_of_atoms": 0.37, "density_g_per_cm3": 3.51, "volume_Å3_per_atom": 17.78, "magnetic_order": "none", "dimensions_of_bonding": 3, "is_polar": false, "nearest_neighbours_Å": {"Se–F": 1.86, "Ag–F": 2.28}, "neighbours": {"Ag": "6 F at 2.28 Å [AgF₆ octahedron]", "Se": "6 F at 1.86 Å [SeF₆ octahedron]", "F": "1 Se at 1.86 Å and 1 Ag at 2.28 Å (Se–F–Ag 180°)"}, "lowest_mixture_of_other_formulas": [{"formula": "AgSeF5", "space_group": "Pnma", "share_of_atoms": 0.5, "formation_energy_eV_per_atom": -1.623, "structure_is_by_analogy": true}, {"formula": "SeF6", "space_group": "R-3", "share_of_atoms": 0.375, "formation_energy_eV_per_atom": -1.76, "structure_is_by_analogy": true}, {"formula": "Ag3F4", "space_group": "I-42d", "share_of_atoms": 0.125, "formation_energy_eV_per_atom": -1.241, "structure_is_by_analogy": true}], "energy_above_that_mixture_meV_per_atom": 74}, "structure": {"cell": {"a": 8.286}, "sites": [["Ag", "4a", 0, 0, 0], ["Se", "4b", 0.5, 0.5, 0.5], ["F", "24e", 0.2749, 0, 0]], "relaxed_in": "r²SCAN", "before_relaxation": {"source": "a calculated one, made by putting other elements into a structure from the Materials Project or the Crystallography Open Database and relaxing it with the learned potential PET-OMat", "space_group": "Fm-3m", "cell": {"a": 8.41}, "sites": [["Ag", "4a", 0, 0, 0], ["Se", "4b", 0.5, 0.5, 0.5], ["F", "24e", 0.2748, 0, 0]]}}, "notes_on_the_results": {"notes": ["Through its 6 F, Ag shares corners with 6 Se. Through its 6 F, Se shares corners with 6 Ag.", "Another structure of this formula, one from Alexandria in space group P312, lies 12 meV per atom above the crystal.", "No lower state came from starting with parallel or opposed spins.", "In our runs, under 1% of the halogen-rich crystals that began from a measured structure were metals without moments. So the real crystal may distort, split its valences or take moments, and have a gap, though HSE06 seldom opened one in such a metal's own structure."]}, "run_times": {"relaxation_and_ground_state": ["r²SCAN single point, 8 runs: from 6 s (8 atoms, 6×6×6 k-mesh, spin-polarised, light settings) to 15 s (16 atoms, 108 k-points, spin-polarised, light settings) on 4 vCPUs (AMD EPYC), summing to 69 s.", "r²SCAN relaxation (8 atoms, 7×7×7 k-mesh, 4 steps): 9 s on 4 vCPUs (AMD EPYC).", "r²SCAN single point with band energies (8 atoms, 7×7×7 k-mesh, bands at 68 k-points): 10 s on 4 vCPUs (AMD EPYC).", "Together these used 5.9 vCPU-minutes."]}}